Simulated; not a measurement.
{"formula": "La2TeO5", "space_group": "P2_1/c", "property": "band gap", "method": {"name": "HSE06, without phonons or spin–orbit coupling, but for the values that name the coupling", "program": "dft", "known_error": "In our tests on 150 semiconductors to which it gave 1 to 4 eV, HSE06 missed the measured gap by 0.3 eV on average, and was up to about 1 eV too narrow in ionic ones."}, "notes": ["HSE06's band edges were sought on its k-mesh, at points where the ground state's bands lie at or near their edges, and where its own levels pointed to a narrower gap. So a place that symmetry doesn't fix is usually taken from those bands, and is only rough.", "The change that spin–orbit coupling makes to the gap is from HSE06 made self-consistent with it.", "Coordinates of k are in the reciprocal axes of the conventional cell."], "structure": {"cell": {"a": 10.164, "b": 7.423, "c": 6.91, "beta": 100.26}, "sites": [["La", "4e", 0.0341, 0.1219, 0.2485], ["La", "4e", 0.3708, 0.13, 0.0776], ["Te", "4e", 0.2847, 0.6014, 0.0945], ["O", "4e", 0.0852, 0.6493, 0.9361], ["O", "4e", 0.1318, 0.1074, 0.9546], ["O", "4e", 0.2859, 0.0758, 0.3874], ["O", "4e", 0.3864, 0.7249, 0.4927], ["O", "4e", 0.4225, 0.0644, 0.7485]], "relaxed_in": "r²SCAN", "starting_structure": "a calculated one from the Alexandria database"}, "values": {"band_gap_eV": 4.0, "gap_type": "indirect", "valence_top_at": "near k = (0.08, 0, 0.33)", "conduction_bottom_at": "Γ", "least_direct_gap_eV": 4.09, "least_direct_gap_at": "zone-boundary point k = (0.5, 0, 0)", "band_gap_with_spin_orbit_eV": 3.98, "least_direct_gap_with_spin_orbit_eV": 4.06}, "ground_state": {"method": "r²SCAN", "program": "dft", "energy_above_hull_meV_per_atom": 92, "band_gap_eV": 3.14, "band_gap_with_spin_orbit_eV": 3.12, "magnetic_order": "none"}, "run_times": {"this_property": ["HSE06 single point with band energies, 2 runs (32 atoms, 12 k-points): 24 s (bands at 8 k-points) and 27 s (bands at 2 k-points) on 16 vCPUs (AMD EPYC).", "HSE06+SOC single point with band energies (32 atoms, 12 k-points, bands at 2 k-points): 1.7 min on 32 vCPUs (AMD EPYC).", "Together these used 69 vCPU-minutes."]}}